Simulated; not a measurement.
{"property": "migration barrier of a dopant or an impurity", "host": "ZrO2", "host_structure": "monoclinic", "guest": "Zn", "defect": "interstitial Zn", "charge": 2, "unpaired_electrons": 0, "choice_of_charge": "A rough first look in r²SCAN tried the charges +2 and 0. This one was taken as the lowest of those over part of the gap. It needn't be the stable one at a given Fermi level.", "definition": "The highest point of the lowest path that was found on which the guest can travel without end in at least one direction, counted from the defect's lowest form (a form is a relaxed local minimum), at a fixed charge and spin. As for diffusion in equilibrium, the path needn't pass through that form, though a guest that starts there has to get out of it first. The guest may take a host atom's site while that atom stays beside it (within 3.3 Å for the lowest form, unless the path has a lower one, and about 4.7 Å on the way, or 0.3 Å more in the larger cell). It leaves out the energy to form the defect, and any trapping at others.", "method": "Plane-wave PAW DFT in our DFT code, on the host's r²SCAN lattice, with the supercell fixed and all atoms free. Forms were relaxed from many starts and joined by climbing-image elastic bands, in r²SCAN at 420 eV, in 96 sites with one mean-value k-point. The search then went on from its low forms and hops in 240 sites with the Γ point. In all it took 115 relaxations and 77 bands in r²SCAN. r²SCAN's barrier is from single points on the deciding structures, at 520 eV with one mean-value k-point. HSE06's adds to each of those the change from r²SCAN to HSE06 in the 96-site cell, where both relaxed the forms and the bands. HSE06 had no search of its own. The barrier has no spin polarisation. Single points at 420 eV, with the searches' k-points, then tested the lowest form and the highest saddle against r²SCAN's triplet and, if that lay under 2.5 eV above, against a start with opposite spins. Warnings about magnetism can come from those. A charged cell has a uniform background, and no correction, which would nearly cancel in a barrier. There is no zero-point, thermal, spin–orbit or added dispersion term.", "known_errors": "Against measured barriers of interstitials, r²SCAN missed 13 in covalent semiconductors, mostly silicon, by 0.11 eV on average (at worst 0.75 too low); 5 of H, Li and He in TiO₂, SnO₂ and In₂O₃ by 0.42 eV on average (at worst 1.15 too low); and 10 loosely measured ones, most in nitrides, by 0.43 eV on average (at worst 1.15 too low). HSE06 did about as well. None was of a halogen or in HfO₂, ZrO₂ or Al₂O₃, and a measured barrier can include trapping or be along a harder direction. The search can miss a lower form or path. A second one, with other random starts and twice the effort, moved 3 of 97 barriers by over 0.1 eV. VASP, on the same structures, came within 0.02 eV of 18 r²SCAN barriers of closed-shell defects in hosts with a gap, on average, and 0.11 at worst.", "migration_barrier_eV": {"r2SCAN": 2.11, "HSE06": 2.06}, "r2SCAN_barrier_is_for_travel": "within the (1 0 0) plane", "directions": {"about": "These are r²SCAN's as relaxed, and those by extent count from form A. Directions and planes are in the conventional cell, and stand for their equivalents, which together may span more dimensions than one path does. All but the lowest had a lighter search, and so are upper bounds.", "r2SCAN_barriers_by_extent_of_travel_eV": {"within the (1 0 0) plane": 2.11, "in all three dimensions": 2.24}}, "path": {"about": "Structures and energies here are r²SCAN's as relaxed, before the final single points, and energies count from form A. A letter stands for all of a form's copies by symmetry, and a hop may be taken either way. Up to five of the lowest forms are listed, with those on the path. Other atoms than those named may lie well off their sites.", "forms": {"A": {"r2SCAN_energy_eV": 0.0, "is": "Zn between the sites. Nearest to the guest are 5 O at 1.92 to 2.09 Å."}, "B": {"r2SCAN_energy_eV": 1.36, "is": "Zn between the sites, with a displaced Zr atom 2.7 Å from it. Nearest to the guest are 4 O at 1.86 to 2.06 Å."}, "C": {"r2SCAN_energy_eV": 2.01, "is": "Zn between the sites. Nearest to the guest are 5 O at 1.90 to 2.17 Å."}, "D": {"r2SCAN_energy_eV": 2.05, "is": "Zn between the sites. Nearest to the guest are 5 O at 1.88 to 2.13 Å."}, "E": {"r2SCAN_energy_eV": 2.3, "is": "Zn between the sites. Nearest to the guest are 4 O at 1.90 to 2.07 Å."}}, "hops": [{"hop": 1, "between": ["A", "A"], "largest_moves": "Zn by 3.4 Å", "r2SCAN_energies_along_it_eV": [0.0, 0.24, 0.62, 1.75, 2.11, 1.83, 1.13, 0.18, 0.0], "is_the_highest": true}], "a_sequence_of_hops_that_repeats": [1], "at_the_highest_saddle": "Nearest to the guest are 4 O at 1.80 to 1.95 Å."}, "r2SCAN_as_relaxed_by_sites_in_the_supercell_eV": {"96": 2.18, "240": 2.11, "96, for the larger cell's form and saddle": 2.18}, "structures": {"about": "The cells are the host's r²SCAN ones. The atoms are those within 4.5 Å of the guest, in Å from it, as r²SCAN relaxed them. The saddle needn't lie beside the lowest form.", "space_group": "P2_1/c (14)", "conventional_cell_ang": [[5.154, 0.0, 0.0], [0.0, 5.226, 0.0], [-0.872, 0.0, 5.259]], "supercell_ang": [[-3.41, 10.451, -10.518], [3.41, 10.451, 10.518], [14.59, 0.0, 5.259]], "lowest_form": ["Zn 0.00 0.00 0.00", "O 0.93 -1.53 -0.70", "O 0.35 1.07 -1.58", "O 0.39 -0.61 1.93", "O -1.84 -0.93 0.30", "O -0.13 1.85 0.97", "Zr -1.53 0.53 1.95", "Zr 2.28 0.02 -1.46", "O -2.50 1.54 0.13", "O -1.50 -1.11 -2.31", "Zr -0.88 -2.68 -0.96", "Zr -0.93 2.70 -0.91", "Zr 1.66 -2.21 1.30", "O 2.72 1.48 0.04", "O -0.09 -3.24 0.98", "O 3.22 -1.04 0.27", "Zr -3.12 0.05 -1.34", "O -1.97 1.59 -2.52", "Zr -0.41 0.44 -3.56", "O 1.36 -0.61 -3.29", "Zr 1.61 3.06 1.28", "O 2.27 1.57 2.68", "O 0.83 3.70 -0.63", "O -0.58 1.15 3.67", "O -2.43 -1.08 2.97", "Zr 1.18 0.03 3.91", "O 2.73 -1.11 2.91", "Zr 3.87 0.46 1.70", "Zr -3.56 -2.15 1.30", "O 3.18 1.57 -2.59", "O -2.99 1.66 2.81", "O -2.44 -3.69 0.07", "O 0.32 -4.13 -1.63"], "highest_saddle": ["Zn 0.00 0.00 0.00", "O -0.96 -0.75 -1.32", "O 1.71 -0.44 0.34", "O -1.28 0.29 1.40", "O -0.34 1.90 -0.29", "Zr 0.46 1.54 1.90", "Zr 1.05 -2.01 -1.18", "Zr -2.29 0.98 -0.63", "O 1.96 -0.24 -2.25", "O 1.96 2.41 0.71", "O 1.14 -0.11 3.03", "O -0.26 -3.30 -0.34", "O -0.69 -2.34 2.28", "Zr 3.19 0.86 -0.60", "Zr -2.47 -1.33 2.06", "O 2.08 -2.89 0.60", "O -3.62 -0.25 0.41", "Zr 2.74 -1.34 2.07", "Zr 0.88 3.49 -1.01", "Zr -1.61 -1.31 -3.25", "O 0.16 -2.46 -2.99", "O -0.75 2.96 2.39", "O 2.45 2.33 -1.97", "O -3.21 -0.14 -2.24", "O -0.41 0.19 -3.92", "O -3.14 2.46 0.63", "O 0.13 2.81 -2.91", "Zr 1.32 1.30 -3.65", "O 3.88 0.22 1.34", "O -2.74 2.40 -2.02", "O -3.12 -2.78 0.62", "Zr 0.47 -3.93 1.61", "O -1.71 -0.66 3.97", "O -2.70 -2.87 -2.01", "O 2.56 -2.97 -2.08", "O 1.60 2.45 3.38"]}, "warnings_in_any_run_including_those_set_aside": {"cutoff_below_recommended": "The cutoff of 420 eV is below the recommended 500 eV.", "changed_orbitals": "An atom's p, d or f electrons moved to other orbitals or atoms between two SCF runs.", "neb_end_point": "The last end point is at least 0.011 eV higher than another geometry on the same side of the energy maximum, so the barrier from this end point is underestimated.", "lost_moment": "An atom or the cell lost its initial magnetic moment."}, "run_times": ["a first look at one charge, with several r²SCAN relaxations side by side, in our DFT code (97 atoms): 220 s on 16 vCPUs (AMD EPYC).", "a stretch of the search, which is many r²SCAN relaxations and elastic bands, in our DFT code, 3 runs (97 to 241 atoms): 2,545 to 4,211 s each on 16 vCPUs (AMD EPYC).", "r²SCAN single point, in our DFT code, 2 runs (97 atoms): 19 to 29 s each on 16 vCPUs (AMD EPYC).", "r²SCAN single point, at the higher cutoff and on the finer mesh, in our DFT code, 4 runs (241 atoms): 78 to 85 s each on 16 vCPUs (AMD EPYC).", "relaxations in r²SCAN and then in HSE06, in our DFT code (97 atoms): 79 s on 16 vCPUs (AMD EPYC).", "elastic bands in r²SCAN and then in HSE06, with their ends' relaxations, in our DFT code, 3 runs (97 atoms): 472 to 576 s each on 16 vCPUs (AMD EPYC).", "HSE06 single point, in our DFT code (97 atoms): 83 s on 16 vCPUs (AMD EPYC).", "r²SCAN single points that test a closed shell against spin-polarised states, in our DFT code, 3 runs (97 to 241 atoms): 57 to 175 s each on 16 vCPUs (AMD EPYC)."]}